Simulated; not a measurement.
{"formula": "Ca2BiAt", "space_group": "R-3m", "property": "effective masses", "method": {"name": "r²SCAN+rVV10 without spin–orbit coupling or phonons, as the bare bands' conductivity masses, averaged over each edge's carriers at 300 K", "program": "The DFT code and BoltzTraP2 26.3.1", "known_error": "In our tests on two lead chalcogenides, of whose gaps spin–orbit coupling takes much, masses without it were about four times the measured ones or more."}, "notes": ["A carrier's mass is the harmonic mean over directions.", "The distance to the next band is the least at one k-point, among the states within 0.1 eV of the edge.", "Spin–orbit coupling splits a degenerate valence top, and can make the holes' density-of-states mass lighter.", "The remaining notes are on the crystal's structure and ground state.", "Nearly all the compounds of At from which the hull is built are copies of like elements' compounds, so a missing competing phase is likelier than usual.", "Spin–orbit coupling, left out unless a result names it, is strong in At. In our r²SCAN tests it raised four astatides' formation energies by 0.2 eV per At atom, lowered KAtF₄'s by as much, and narrowed the astatides' gaps by up to 0.9 eV.", "The ground state's two gaps alone don't show whether spin–orbit coupling has inverted the bands.", "Without spin–orbit coupling, the gap in r²SCAN+rVV10 of a compound of Pb, Bi or Po can be far wider than the real one, as it is in PbTe and Bi₂Te₃.", "With spin–orbit coupling a gap in r²SCAN+rVV10 is usually too narrow, unless the bands are inverted, so it needn't be nearer the real one than the gap without."], "caution": "Some of these results are doubtful; see the notes after them.", "values": {"electron_mass_mₑ": 0.2, "electron_masses_by_direction_mₑ": {"in the ab plane": 0.18, "along c": 0.25}, "electron_density_of_states_mass_mₑ": 0.19, "effective_density_of_conduction_states_at_300_K_per_cm3": 2e+18, "conduction_bottom_at": "Γ", "distance_to_the_next_conduction_band_eV": 1.35, "hole_mass_mₑ": 1.0, "hole_masses_by_direction_mₑ": {"in the ab plane": 0.87, "along c": 1.8}, "hole_density_of_states_mass_mₑ": 1.6, "effective_density_of_valence_states_at_300_K_per_cm3": 5e+19, "valence_top_at": "Γ", "distance_to_the_next_valence_band_eV": 0.0}, "structure": {"cell": {"a": 4.691, "c": 22.892}, "sites": [["Ca", "6c", 0, 0, 0.265], ["Bi", "3a", 0, 0, 0], ["At", "3b", 0, 0, 0.5]], "relaxed_in": "r²SCAN+rVV10", "starting_structure": "a guess, made by putting other elements into another crystal's structure, with its cell estimated from like compounds, by learned potentials and a fit to DFT's volumes"}, "ground_state": {"method": "r²SCAN+rVV10", "program": "dft", "energy_above_hull_meV_per_atom": 17, "magnetic_order": "none"}, "notes_on_the_results": {"notes": ["Spin–orbit coupling, which is left out, takes much of HSE06's gap, so the real masses may be far from these, and even several times lighter.", "Two bands meet at the valence top, to within 5 meV.", "Spin–orbit coupling may invert these bands, which would make these masses false."]}, "run_times": {"this_property": ["r²SCAN+rVV10 single point with band energies, 4 runs (4 atoms, 64 k-points): from 15 s (bands at 95 k-points) to 38 s (bands at 213 k-points) on 4 vCPUs (Intel Xeon), summing to 99 s.", "r²SCAN+rVV10 single point with band energies, 2 runs (4 atoms, 64 k-points, bands at 320 k-points): 11 to 17 s each on 16 vCPUs (Intel Xeon).", "BoltzTraP2, band interpolation and Boltzmann transport (4 atoms, 3 bands, 574 irreducible k-points): 18 s on 4 vCPUs (AMD EPYC).", "Together these used 15 vCPU-minutes."]}}